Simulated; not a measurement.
{"formula": "Cr4Al8Si3", "space_group": "P-1", "property": "plasma frequency and Fermi velocity", "method": {"name": "r²SCAN", "program": "The DFT code and BoltzTraP2 26.3.1", "known_error": "In our tests on 28 metals, its plasma frequencies missed the measured ones by 13% in the median and were mostly too high, most of all in the magnets Fe and FeSn, at 1.7 and 2.6 times the measured."}, "notes": ["BoltzTraP2 interpolated the bands from 722 irreducible k-points. The sums over the Fermi surface are at 300 K, without spin–orbit coupling. The plasma frequency is Drude's, unscreened. All electrons are taken to have one mean free path λ, which isn't calculated. Correlations that make electrons heavier are left out.", "These are the figures of the magnetic order that is given, and can change much with that order.", "The remaining notes are on the crystal's structure and ground state.", "r²SCAN puts the magnetic metals Cr, Fe and Co too low in energy beside many of their compounds, so one that has been made can seem unstable, most of all where that element is among its competing phases.", "r²SCAN can give a metal moments that are too large, or that the real one lacks, and can choose the wrong order."], "caution": "Some of these results are doubtful; see the notes after them.", "structure": {"cell": {"a": 4.892, "b": 5.156, "c": 8.843, "alpha": 106.5, "beta": 90.04, "gamma": 101.67}, "sites": [["Cr", "2i", 0.3105, 0.14, 0.6002], ["Cr", "2i", 0.3259, 0.3861, 0.1226], ["Al", "2i", 0.069, 0.1592, 0.3167], ["Al", "2i", 0.1614, 0.7025, 0.3671], ["Al", "2i", 0.4018, 0.6537, 0.6261], ["Al", "2i", 0.4907, 0.9044, 0.1288], ["Si", "1a", 0, 0, 0], ["Si", "2i", 0.1588, 0.4561, 0.877]], "relaxed_in": "r²SCAN", "starting_structure": "a calculated one from the Alexandria database"}, "values": {"plasma_frequency_eV": 0.85, "rms_fermi_velocity_1e5_m_per_s": 1.45, "resistivity_times_mean_free_path_1e-16_ohm_m2": 106, "lowest_plasma_frequency_eV": 0.77, "highest_plasma_frequency_eV": 0.91, "resistivity_times_mean_free_path_along_best_axis_1e-16_ohm_m2": 93.9, "resistivity_times_mean_free_path_along_worst_axis_1e-16_ohm_m2": 131}, "ground_state": {"method": "r²SCAN", "program": "dft", "energy_above_hull_meV_per_atom": 129, "magnetic_order": "antiferromagnetic"}, "notes_on_the_results": {"notes": ["The plasma frequency is 0.91 eV at 15° from b, 0.87 at 10° from [1−1−1] and 0.77 at 27° from [101], with a root mean square of 0.85. On their own k-mesh, these sums have 0.18 states per eV and atom at the Fermi level.", "The resistivity times λ is 93.9 × 10⁻¹⁶ Ω m² at 19° from b, 101 at 11° from [1−1−1] and 131 at 19° from [101], with a harmonic mean of 106.", "In this method it has few carriers, whose number rests on a slight overlap of the bands, so these figures are only rough."]}, "run_times": {"this_property": ["r²SCAN single point with band energies, 6 runs (30 atoms, 240 k-points, spin-polarised): from 75 s (bands at 100 k-points) to 3.3 min (bands at 361 k-points) on 16 vCPUs, summing to 12 min.", "BoltzTraP2, band interpolation and Boltzmann transport, 3 runs (30 atoms, 12 bands): from 4 s (100 irreducible k-points) to 4 s (722 irreducible k-points) on 4 vCPUs (AMD EPYC), summing to 12 s.", "Together these used 3.1 vCPU-hours."]}}